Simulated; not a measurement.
{"formula": "NpO2", "space_group": "Fm-3m", "property": "relaxed structure and formation energy", "method": {"name": "r²SCAN+U (U = 1 eV on Np)", "program": "dft", "known_error": "On 18 oxides and halides of Np and Pu in our tests, each left out of the fit of its elements' energies, it missed measured formation enthalpies by 0.04 eV per atom on average, but, partly against estimated enthalpies, it put some halides 0.05 to 0.27 too low."}, "notes": ["A learned potential took the relaxation's first steps, and DFT finished it. No distortion of lower symmetry was looked for, except any that an order of spins or orbitals brings, so the crystal may be unstable against one.", "The values with spin–orbit coupling rest on a further run, with no atom moved and the spins started along c. All the others leave it out.", "The hull is built from a list of measured and predicted phases of these elements, in the same method. Most of those were relaxed by a learned potential and then loosely by DFT, which in a few left the potential's cell as it was.", "The energies of the metals with a U, and of O₂, F₂ and Cl₂, each have a shift that is fitted to measured formation enthalpies.", "The formation energy is relative to Np's fitted energy and O₂'s fitted energy.", "Our list of phases has no other structure of this formula, so none was compared.", "The moments on neptunium are the spins alone, without the orbital moment, which opposes the spin and is usually as large or larger. The real moments on neptunium, and their order, may be quite different, or they may vanish.", "Neptunium has no stable isotope, so this crystal is radioactive.", "The formation energy isn't corrected for spin–orbit coupling.", "In our tests on NpO₂ and PuO₂, the gap in r²SCAN+U was 0.9 to 1.4 eV too narrow (against the measured gaps in McCleskey et al., J. Appl. Phys. 113, 013515, 2013).", "r²SCAN+U can choose the wrong magnetic order, or give one to a crystal that really has none."], "caution": "Some of these results are doubtful; see the notes after them.", "structure": {"cell": {"a": 5.439}, "sites": [["Np", "4a", 0, 0, 0], ["O", "8c", 0.25, 0.25, 0.25]], "relaxed_in": "r²SCAN+U (U = 1 eV on Np)", "before_relaxation": {"source": "a measured one from the Crystallography Open Database", "space_group": "Fm-3m", "cell": {"a": 5.434}, "sites": [["Np", "4a", 0, 0, 0], ["O", "8c", 0.25, 0.25, 0.25]]}}, "values": {"formation_energy_eV_per_atom": -3.662, "energy_above_hull_meV_per_atom": 0, "band_gap_eV": 1.5, "gap_is_direct": false, "least_direct_gap_eV": 1.67, "density_g_per_cm3": 11.11, "volume_Å3_per_atom": 13.41, "magnetic_order": "ferromagnetic", "kind_of_order_is_decided_in_this_method": true, "net_moment_μB_per_formula_unit": 3.0, "band_gap_with_spin_orbit_eV": 1.42, "dimensions_of_bonding": 3, "is_polar": false, "nearest_neighbours_Å": {"Np–O": 2.36}, "neighbours": {"Np": "8 O at 2.36 Å [NpO₈ cube]", "O": "4 Np at 2.36 Å"}, "shortest_distances_of_other_pairs_Å": {"Np–Np": 3.85}, "lowest_mixture_of_other_formulas": [{"formula": "Np13O24", "space_group": "P1", "share_of_atoms": 0.726, "formation_energy_eV_per_atom": -3.6, "structure_is_by_analogy": true}, {"formula": "Np2O5", "space_group": "C2/c", "share_of_atoms": 0.275, "formation_energy_eV_per_atom": -3.232, "structure_is_from": "the Materials Project"}], "energy_above_that_mixture_meV_per_atom": -163}, "measured": ["Measured at an unlisted temperature: a = 5.434 Å (Wyckoff, Crystal Structures, volume 1, 1963; COD 9009025). The relaxed volume is 0.3% larger.", "The measured enthalpy of formation is −3.726 eV per atom, at 298 K, taken here to be of the form with space group Fm-3m (quoted by Smith et al., The Journal of Chemical Thermodynamics, 2016).", "The measured optical gap is 2.85 ± 0.1 eV, at room temperature, by optical absorption, on an epitaxial film, taken here to be of the form with space group Fm-3m (McCleskey et al., Journal of Applied Physics, 2013).", "The measured valence of the f ion is 4.00, by Mössbauer spectroscopy (quoted by Nagao and Igarashi, arXiv:cond-mat/0506467, 2005).", "The measured effective moment of the f ion is about 2.95 μB (quoted by Nagao and Igarashi, arXiv:cond-mat/0506467, 2005).", "The measured bulk modulus is 200 GPa (quoted by Maldonado et al., arXiv:1603.06882, 2016).", "The measured melting point is 3070 ± 62 K, by laser heating and fast pyrometry (Böhler et al., Journal of Applied Physics, 2012).", "The measured heat capacity is 22.07 J/(K·mol of atoms), at 298.15 K, from low-temperature heat-capacity measurements (quoted by Beneš et al., The Journal of Chemical Thermodynamics, 2011).", "The measured standard entropy is 26.77 J/(K·mol of atoms), at 298 K (assessed by Konings et al., Journal of Physical and Chemical Reference Data, 2014).", "The measured mean linear thermal expansion is 9.5 × 10⁻⁶/K, from room temperature to 973 K, by x-ray diffraction (from the paper “X-ray study of the thermal expansion of neptunium dioxide (in Russian)”).", "A measured enthalpy of formation is usually for about 298 K, and from the elements in their standard states. It includes zero-point motion and the heat that the compound and its elements take up from 0 K, which a calculated formation energy leaves out.", "Measured: density 11.1 g/cm³ (fluorite).", "Measured: density 11.14 g/cm³ (fluorite, crystalline density).", "Measured: formation enthalpy -1074 kJ/mol (fluorite, 298 K, combustion calorimetry).", "Measured: formation enthalpy -1079 kJ/mol (at 298 K).", "Measured: volume 13.37 Å³/atom (diffraction)."], "notes_on_the_results": {"notes": ["The relaxed crystal is itself among the listed phases, one from the Materials Project, and the Materials Project or the COD lists a sample in its space group.", "Occupations of the f shells' natural orbitals, out of 1 for each spin, with U = 1 eV on Np: Np, majority 0.99 × 3, 0.14, 0.08 × 3 and minority 0.13, 0.06 × 3, 0.03 × 3. These 5f orbitals are found without spin–orbit coupling, which would mix them, so the real states are combinations of them.", "The electrons with a U may settle in several states, and this is the lowest that a search found in this cell.", "The band gap is indirect, from X to L. Both edges of the gap belong to the majority spin. The least direct gap within one spin lies at L."]}, "run_times": {"relaxation_and_ground_state": ["r²SCAN+U single point, 15 runs: from 3 s (3 atoms, 5×5×5 k-mesh, spin-polarised, light settings) to 78 s (12 atoms, 128 k-points, spin-polarised, light settings) on 4 vCPUs (Intel Xeon), summing to 5.0 min.", "r²SCAN+U search for the lowest filling of the orbitals, 2 runs (3 atoms, 4×4×4 k-mesh, spin-polarised, light settings): 2 to 3 s each on 4 vCPUs (Intel Xeon).", "r²SCAN+U relaxation (3 atoms, 6×6×6 k-mesh, spin-polarised, 6 steps): 18 s on 4 vCPUs (Intel Xeon).", "r²SCAN+U relaxation (6 atoms, 512 k-points, spin-polarised, 5 steps): 29 s on 16 vCPUs (Intel Xeon).", "r²SCAN+U single point with band energies, 4 runs (3 atoms, spin-polarised): from 2 s (5×5×5 k-mesh, bands at 13 k-points) to 8 s (1,024 k-points, bands at 69 k-points) on 4 vCPUs (Intel Xeon), summing to 24 s.", "r²SCAN+U+SOC single point with band energies (3 atoms, 5×5×5 k-mesh, bands at 13 k-points): 13 s on 4 vCPUs (Intel Xeon).", "Together these used 32 vCPU-minutes."]}}